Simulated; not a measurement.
{"formula": "NiPdIrO6", "space_group": "P-31c", "property": "relaxed structure and formation energy", "method": {"name": "r²SCAN+U (U = 2.4 eV on Ni)", "program": "our DFT code", "known_error": "On oxides and halides with a U in our tests, it missed measured formation enthalpies by 0.03 eV per atom and volumes by 1% on average. Its competing phases and elements may have used any of our builds. Put on one zero, their energies agreed within 0.13 meV per atom in nine of ten, but about one magnetic run in fifty ended in another state."}, "notes": ["A learned potential took the relaxation's first steps, and DFT finished it. No distortion of lower symmetry was looked for, except any that an order of spins or orbitals brings, so the crystal may be unstable against one.", "The values with spin–orbit coupling rest on a further run, with no atom moved and the spins started along c. All the others leave it out. In our tests on six compounds, our DFT code and VASP differed by 0.01 eV per atom on average in the coupling's effect on the formation energy.", "The hull is built from a list of measured and predicted phases of these elements, in the same method. Most of those were relaxed by a learned potential and then loosely by DFT, which in a few left the potential's cell as it was.", "The energies of the metals with a U, and of O₂, F₂ and Cl₂, each have a shift that is fitted to measured formation enthalpies.", "Our list of phases has no other structure of this formula, so none was compared.", "The magnetic orders were compared without spin–orbit coupling, which is strong on Ir, and can change which is lowest.", "r²SCAN+U can choose the wrong magnetic order, or give one to a crystal that really has none."], "caution": "Some of these results are doubtful; see the notes after them.", "values": {"formation_energy_eV_per_atom": -0.772, "energy_above_hull_meV_per_atom": 85, "band_gap_eV": 0.07, "gap_is_direct": false, "least_direct_gap_eV": 0.12, "density_g_per_cm3": 7.87, "volume_Å3_per_atom": 10.63, "magnetic_order": "ferrimagnetic", "kind_of_order_is_decided_in_this_method": false, "net_moment_μB_per_formula_unit": 1.0, "formation_energy_with_spin_orbit_eV_per_atom": -0.784, "band_gap_with_spin_orbit_eV": 0.0, "dimensions_of_bonding": 3, "is_polar": false, "nearest_neighbours_Å": {"Ir–O": 1.93, "Pd–O": 1.99, "Ni–O": 2.08}, "neighbours": {"Ni": "6 O at 2.08 Å [NiO₆ octahedron, angles 86 to 94°]", "Pd": "6 O at 1.99 Å [PdO₆ octahedron, angles 82 to 94°]", "Ir": "6 O at 1.93 Å [IrO₆ octahedron, angles 85 to 93°]", "O": "1 Ir at 1.93 Å, 1 Pd at 1.99 Å and 1 Ni at 2.08 Å"}, "shortest_distances_of_other_pairs_Å": {"Pd–Ir": 2.92, "Ni–Pd": 3.63, "Ni–Ir": 3.63}, "lowest_mixture_of_other_formulas": [{"formula": "NiIr2O6", "space_group": "P4_2/mnm", "share_of_atoms": 0.5, "formation_energy_eV_per_atom": -1.053, "structure_is_by_analogy": true}, {"formula": "NiPdO3", "space_group": "R-3", "share_of_atoms": 0.278, "formation_energy_eV_per_atom": -0.86, "structure_is_by_analogy": true}, {"formula": "PdO2", "space_group": "Pnnm", "share_of_atoms": 0.167, "formation_energy_eV_per_atom": -0.547, "structure_is_by_analogy": true}, {"formula": "O2", "share_of_atoms": 0.056}], "energy_above_that_mixture_meV_per_atom": 85}, "structure": {"cell": {"a": 5.051, "c": 8.657}, "sites": [["Ni", "2b", 0, 0, 0], ["Pd", "2c", "1/3", "2/3", 0.25], ["Ir", "2d", "2/3", "1/3", 0.25], ["O", "12i", 0.0091, 0.3529, 0.6274]], "relaxed_in": "r²SCAN+U (U = 2.4 eV on Ni)", "before_relaxation": {"source": "a calculated one from the Alexandria database", "space_group": "P-31c", "cell": {"a": 5.128, "c": 8.755}, "sites": [["Ni", "2b", 0, 0, 0], ["Pd", "2c", "1/3", "2/3", 0.25], ["Ir", "2d", "2/3", "1/3", 0.25], ["O", "12i", 0.01, 0.3543, 0.627]]}}, "notes_on_the_results": {"notes": ["Through its 6 O, Ni shares corners with 6 Pd and 6 Ir. Through its 6 O, Pd shares edges with 3 Ir, and corners with 6 Ni. Through its 6 O, Ir shares edges with 3 Pd, and corners with 6 Ni.", "The formation energy is relative to Ni's fitted energy, fcc Pd (ferromagnetic in r²SCAN, unlike the real metal; the moments lower that metal by about 10 meV per Pd atom), fcc Ir and O₂'s fitted energy.", "The magnetic order is undecided, since the lowest states are too close to rank with confidence.", "The gap depends on the order: in r²SCAN+U and on the same k-points, another state, with opposed spins and no net moment, has a gap that is 0.23 eV wider.", "Occupations of the d shells' natural orbitals, out of 1 for each spin, with U = 2.4 eV on Ni: Ni, majority 0.99 × 3, 0.97 × 2 and minority 1.00, 0.99 × 2, 0.14 × 2.", "The electrons with a U may settle in several states, and this is the lowest that a search found in this cell.", "The band gap is indirect, from a point near k = (0.56, −0.28, 0.39) to a point near k = (0.33, 0.33, 0.28). At their nearest, the two edges' k-points lie 0.28 Å⁻¹ apart. Both edges of the gap belong to the minority spin. The least direct gap within one spin lies at a point near k = (0.65, −0.33, 0.34). Here k is in the reciprocal axes of the conventional cell.", "With spin–orbit coupling it has no gap, as the valence and conduction bands, of both spins together, touch.", "The crystal has moments on Ir, which has no U, and in our tests on such compounds so narrow a gap in r²SCAN+U was typically a seventh of HSE06's."]}, "run_times": {"relaxation_and_ground_state": ["The learned potential PET-OMat, first guess at the structure, which DFT may not use (18 atoms): 13 s on 4 vCPUs (AMD EPYC).", "Our DFT code, r²SCAN+U single point, 10 runs (18 atoms): from 8 s (48 k-points, spin-polarised, light settings) to 20 s (144 k-points, spin-polarised, light settings) on 4 vCPUs (Intel Xeon), summing to 2.3 min.", "Our DFT code, r²SCAN+U single point, 9 runs (spin-polarised): from 7 s (18 atoms, 144 k-points, light settings) to 79 s (36 atoms, 160 k-points) on 16 vCPUs, summing to 4.2 min.", "Our DFT code, r²SCAN+U search for the lowest filling of the orbitals, 2 runs (18 atoms, 18 k-points, spin-polarised, light settings): 13 to 45 s each on 4 vCPUs (Intel Xeon).", "Our DFT code, r²SCAN+U relaxation, 4 runs (spin-polarised): from 14 s (18 atoms, 144 k-points, 5 steps) to 38 s (36 atoms, 54 k-points, 6 steps) on 16 vCPUs, summing to 1.9 min.", "Our DFT code, r²SCAN+U single point with band energies, 3 runs (18 atoms, 320 k-points, spin-polarised): from 8 s (bands at 7 k-points) to 37 s (bands at 91 k-points) on 16 vCPUs, summing to 68 s.", "Our DFT code, r²SCAN+U single point with band energies (18 atoms, 75 k-points, bands at 20 k-points, spin-polarised): 13 s on 4 vCPUs (Intel Xeon).", "Our DFT code, r²SCAN+U+SOC single point with band energies (18 atoms, 75 k-points, bands at 20 k-points): 23 s on 16 vCPUs (AMD EPYC).", "Together these used 2.3 vCPU-hours."]}}